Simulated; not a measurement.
{"formula": "Li2HfZrRh2Ge2", "space_group": "P-4m2", "property": "effective masses", "method": {"name": "r²SCAN without spin–orbit coupling or phonons, as the bare bands' conductivity masses, averaged over each edge's carriers at 300 K", "program": "The DFT code and BoltzTraP2 26.3.1", "known_error": "We have no test on the edges of a gap that may lie between d levels, whose masses depend strongly on the functional."}, "notes": ["A carrier's mass is the harmonic mean over directions.", "The distance to the next band is the least at one k-point, among the states within 0.1 eV of the edge.", "The remaining notes are on the crystal's structure and ground state.", "In an intermetallic compound, boride, carbide or silicide of a transition metal, the gap in r²SCAN can be too wide as well as too narrow."], "structure": {"cell": {"a": 4.388, "c": 6.208}, "sites": [["Li", "2g", 0, 0.5, 0.249], ["Hf", "1a", 0, 0, 0], ["Zr", "1c", 0.5, 0.5, 0.5], ["Rh", "2g", 0, 0.5, 0.7522], ["Ge", "1b", 0.5, 0.5, 0], ["Ge", "1d", 0, 0, 0.5]], "relaxed_in": "r²SCAN", "starting_structure": "a calculated one from the Open Quantum Materials Database"}, "values": {"electron_mass_mₑ": 1.7, "electron_masses_by_direction_mₑ": {"in the ab plane": 1.5, "along c": 2.3}, "electron_density_of_states_mass_mₑ": 2.9, "effective_density_of_conduction_states_at_300_K_per_cm3": 1.2e+20, "conduction_bottom_at": "Z", "distance_to_the_next_conduction_band_eV": 0.0, "hole_mass_mₑ": 0.98, "hole_masses_by_direction_mₑ": {"in the ab plane": 0.94, "along c": 1.1}, "hole_density_of_states_mass_mₑ": 3.4, "effective_density_of_valence_states_at_300_K_per_cm3": 1.6e+20, "valence_top_at": "R", "distance_to_the_next_valence_band_eV": 0.0}, "ground_state": {"method": "r²SCAN", "program": "dft", "energy_above_hull_meV_per_atom": 0, "magnetic_order": "none"}, "run_times": {"this_property": ["r²SCAN single point with band energies (8 atoms, 72 k-points, bands at 60 k-points): 18 s on 4 vCPUs (Intel Xeon).", "r²SCAN single point with band energies, 5 runs (8 atoms, 72 k-points): from 6 s (bands at 258 k-points) to 22 s (bands at 320 k-points) on 16 vCPUs, summing to 77 s.", "BoltzTraP2, band interpolation and Boltzmann transport (8 atoms, 8 bands, 813 irreducible k-points): 35 s on 4 vCPUs (Intel Xeon).", "Together these used 24 vCPU-minutes."]}}